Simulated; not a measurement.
{"formula": "Zr3MnGa3Ge2", "space_group": "P-62m", "property": "plasma frequency and Fermi velocity", "method": {"name": "r²SCAN", "program": "The DFT code and BoltzTraP2 26.3.1", "known_error": "In our tests on 28 metals, its plasma frequencies missed the measured ones by 13% in the median and were mostly too high, most of all in the magnets Fe and FeSn, at 1.7 and 2.6 times the measured."}, "notes": ["BoltzTraP2 interpolated the bands from 813 irreducible k-points. The sums over the Fermi surface are at 300 K, without spin–orbit coupling, averaged over magnetic domains. The plasma frequency is Drude's, unscreened. All electrons are taken to have one mean free path λ, which isn't calculated. Correlations that make electrons heavier are left out.", "These are the figures of the magnetic order that is given, and can change much with that order.", "The remaining notes are on the crystal's structure and ground state.", "r²SCAN can give a metal moments that are too large, or that the real one lacks, and can choose the wrong order."], "values": {"plasma_frequency_eV": 1.76, "rms_fermi_velocity_1e5_m_per_s": 2.45, "resistivity_times_mean_free_path_1e-16_ohm_m2": 42.9, "lowest_plasma_frequency_eV": 1.64, "highest_plasma_frequency_eV": 1.97, "resistivity_times_mean_free_path_along_best_axis_1e-16_ohm_m2": 32.4, "resistivity_times_mean_free_path_along_worst_axis_1e-16_ohm_m2": 51.2}, "structure": {"cell": {"a": 6.697, "c": 3.969}, "sites": [["Zr", "3f", 0.3964, 0, 0], ["Mn", "1a", 0, 0, 0], ["Ga", "3g", 0.7656, 0, 0.5], ["Ge", "2d", "1/3", "2/3", 0.5]], "relaxed_in": "r²SCAN", "starting_structure": "a calculated one from the Alexandria database"}, "ground_state": {"method": "r²SCAN", "program": "dft", "energy_above_hull_meV_per_atom": 153, "magnetic_order": "antiferromagnetic"}, "notes_on_the_results": {"notes": ["The plasma frequency is 1.64 eV in the ab plane and 1.97 along c, with a root mean square of 1.76. On their own k-mesh, these sums have 0.34 states per eV and atom at the Fermi level.", "The resistivity times λ is 51.2 × 10⁻¹⁶ Ω m² in the ab plane and 32.4 along c, with a harmonic mean of 42.9."]}, "run_times": {"this_property": ["r²SCAN single point with band energies, 8 runs (18 atoms, 300 k-points, spin-polarised): from 56 s (bands at 48 k-points) to 5.0 min (bands at 406 k-points) on 16 vCPUs, summing to 28 min.", "BoltzTraP2, band interpolation and Boltzmann transport, 4 runs (18 atoms): from 3 s (14 bands, 48 irreducible k-points) to 7 s (16 bands, 813 irreducible k-points) on 4 vCPUs (Intel Xeon), summing to 18 s.", "Together these used 7.4 vCPU-hours."]}}